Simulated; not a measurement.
{"formula": "ZrNCl", "space_group": "Pmmn", "property": "one free layer's structure and bands, and the energy to peel it off the crystal", "method": {"name": "r²SCAN+rVV10, with HSE06 for the gap that is marked so", "program": "dft", "known_error": "In our tests its exfoliation energies lay within the wide scatter of measurements for three crystals and 35% under the one measurement for a fourth, the gaps of 11 monolayers were on average a fifth narrower than tunnelling spectra give on a substrate (which itself narrows them), and the ionisation energies of three dichalcogenides were within 0.15 eV of the usual values on a substrate, so that with the narrow gaps their affinities came out 0.4 to 0.6 eV too large, while wide-gap BN's ionisation energy was 1.5 eV too small. Those tests were all without HSE06."}, "notes": ["The layer's values leave out spin–orbit coupling.", "The shortest contact between the crystal's layers is Cl–Cl.", "The layer was relaxed with about 14 Å of vacuum between its images, keeping its symmetry, and wasn't tested for distortions or unstable vibrations. Its cell is converged to about 0.3% by its stress, with any steps made between relaxations in fixed cells.", "The space group and the ground state are the bulk crystal's, as are the sizes of the errors in the later notes, though their warnings about the method hold for the layer too.", "The remaining notes are on the crystal's structure and ground state.", "The gap in r²SCAN+rVV10 is typically 20 to 30% too narrow, by our tests."], "caution": "Some of these results are doubtful; see the notes after them.", "values": {"exfoliation_energy_meV_per_Å2": 13.7, "exfoliation_energy_meV_per_atom": 33, "layer_band_gap_eV": 2.25, "layer_gap_is_direct": true, "layer_valence_top_at": "Γ", "layer_conduction_bottom_at": "Γ", "layer_band_gap_hse06_eV": 2.93, "layer_ionisation_energy_eV": 6.76, "layer_electron_affinity_eV": 4.51, "layer_magnetic_order": "none", "layer_thickness_between_outermost_nuclei_Å": 5.65, "layer_strain_when_freed_percent": 0.0, "layer_spacing_in_the_crystal_Å": 8.09, "shortest_contact_between_layers_Å": 3.66}, "structure": {"free_layer": {"layer_group_in_its_standard_setting": "pmmn", "cell": {"a": 3.536, "b": 4.118, "gamma": 90.0}, "columns": ["element", "x", "y", "height_Å"], "atoms": [["Zr", 0.75, 0.75, -0.898], ["Zr", 0.25, 0.25, 0.898], ["N", 0.75, 0.25, -0.312], ["N", 0.25, 0.75, 0.312], ["Cl", 0.25, 0.75, -2.824], ["Cl", 0.75, 0.25, 2.824]], "relaxed_in": "r²SCAN+rVV10"}, "bulk_crystal": {"origin_choice": 2, "cell": {"a": 3.536, "b": 4.118, "c": 8.095}, "sites": [["Zr", "2a", 0.25, 0.25, 0.1108], ["N", "2b", 0.25, 0.75, 0.0387], ["Cl", "2b", 0.25, 0.75, 0.6518]], "relaxed_in": "r²SCAN+rVV10", "starting_structure": "a calculated one from the Materials Cloud three-dimensional crystals database, as copied in the data set Massive Atomic Diversity"}}, "ground_state": {"method": "r²SCAN+rVV10", "program": "dft", "energy_above_hull_meV_per_atom": 59, "magnetic_order": "none"}, "notes_on_the_results": {"notes": ["Where the edges lie is less sure than the gap, since other valleys may come close.", "In HSE06, by the DFT code, at the same positions and without spin–orbit coupling, the layer's gap is 2.93 eV, direct or nearly so. The crystal's gap in HSE06 is 2.91 eV.", "The remaining notes are on the crystal's structure and ground state.", "The crystal lies 59 meV per atom above another structure of this formula, a measured one (COD 1521250) in space group R-3m."]}, "run_times": {"this_property": ["r²SCAN+rVV10 single point, 5 runs (6 atoms): from 9 s (168 k-points) to 10 s (42 k-points, cell with vacuum) on 4 vCPUs (AMD EPYC), summing to 46 s.", "r²SCAN+rVV10 relaxation in a fixed cell, 3 runs (6 atoms, 42 k-points, cell with vacuum): from 12 s (4 steps) to 13 s (5 steps) on 4 vCPUs (AMD EPYC), summing to 37 s.", "r²SCAN+rVV10 single point with band energies, 2 runs (6 atoms, 42 k-points, cell with vacuum): 11 s (bands at 8 k-points) and 16 s (bands at 61 k-points) on 4 vCPUs (AMD EPYC).", "HSE06 single point, 2 runs (6 atoms): 6 s (108 k-points) and 9 s (42 k-points) on 16 vCPUs (AMD EPYC).", "Together these used 11 vCPU-minutes."]}}